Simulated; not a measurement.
{"formula": "LaIr2", "space_group": "Fd-3m", "property": "relaxed structure and ground state", "method": {"name": "B3LYP", "program": "dft", "in_general": "The crystal is relaxed with density functional theory in a plane-wave PAW code, using B3LYP, a hybrid functional that was fitted to molecules, with a fifth of exact exchange, with spin. DFT starts from a learned potential's guess (PET-MAD or PET-OMat) where that lies near the starting structure, and from the starting structure too where the guess goes far. A few collinear magnetic orders are tried wherever a moment survives, and the relaxation keeps the starting symmetry unless such an order lowers it. All this is at 0 K, for perfectly ordered crystals, without zero-point energy, spin–orbit coupling, a Hubbard U or long-range dispersion forces. Here r²SCAN relaxes each crystal first and searches its magnetic orders. B3LYP then relaxes it again on a coarser k-mesh, and its energy is corrected to the usual mesh by the change that r²SCAN shows between the two. In HSE06, where we tested it, that leaves an error of about 2 meV per atom in an insulator, and up to 20 in a metal. Where both functionals give a crystal no moments and a gap of over 0.15 eV, and r²SCAN shows that the coarser mesh displaces its structure, that is corrected in the same way."}, "notes": ["B3LYP began from r²SCAN's result, and ran on a coarser k-mesh. Its energy is corrected to the usual mesh by the change that r²SCAN shows between the two, which in a metal leaves it uncertain by 5 to 20 meV per atom."], "values": {"volume_Å3_per_atom": 19.79, "density_g_per_cm3": 14.64, "formation_energy_eV_per_atom": -0.911, "band_gap_eV": 0.0, "magnetic_order": "none"}, "structure": {"origin_choice": 2, "cell": {"a": 7.802}, "sites": [["La", "8a", 0.125, 0.125, 0.125], ["Ir", "16d", 0.5, 0.5, 0.5]], "relaxed_in": "B3LYP", "starting_structure": "a measured one from the Crystallography Open Database", "before_relaxation": {"space_group": "Fd-3m", "origin_choice": 2, "cell": {"a": 7.686}, "sites": [["La", "8a", 0.125, 0.125, 0.125], ["Ir", "16d", 0.5, 0.5, 0.5]]}}, "measured": ["Measured at an unlisted temperature: a = 7.686 Å (Compton and Matthias, Acta Crystallographica 12, 651, 1959; COD 2310884). The relaxed volume is 4.6% larger."], "notes_on_the_results": {"notes": ["Relaxed LaIr₂: space group Fd-3m, 6 atoms in the primitive cell, 19.79 Å³ per atom, 14.64 g/cm³", "Neighbours: La has 12 Ir at 3.23 Å and 4 La at 3.38 Å. Ir has 6 Ir at 2.76 Å and 6 La at 3.23 Å [icosahedron].", "Formation energy: −0.911 eV per atom, from double hcp La (space group P6_3/mmc) and fcc Ir (space group Fm-3m).", "Magnetism: no moments. No lower state with moments came from a search in r²SCAN, or from a start with high spins in B3LYP.", "r²SCAN had relaxed the crystal to 19.04 Å³ per atom.", "Band gap (B3LYP): none, so it is a metal."]}, "run_times": {"this_calculation": ["r²SCAN single point, 7 runs (6 atoms): from 5 s (5×5×5 k-mesh) to 10 s (7×7×7 k-mesh, spin-polarised, light settings) on 4 vCPUs (AMD EPYC), summing to 57 s.", "r²SCAN relaxation (6 atoms, 7×7×7 k-mesh, 4 steps): 10 s on 4 vCPUs (AMD EPYC).", "B3LYP single point, 3 runs (6 atoms, 5×5×5 k-mesh): from 15 s to 61 s (spin-polarised) on 16 vCPUs, summing to 1.8 min.", "B3LYP relaxation (6 atoms, 5×5×5 k-mesh, 5 steps): 96 s on 16 vCPUs (AMD EPYC).", "Together these used 59 vCPU-minutes."]}}